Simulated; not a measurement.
{"formula": "Mg3Mn3(AsO4)4", "space_group": "P2_1/c", "property": "effective masses", "method": {"name": "r²SCAN+U without spin–orbit coupling or phonons, as the bare bands' conductivity masses, averaged over each edge's carriers at 300 K", "program": "The DFT code and BoltzTraP2 26.3.1"}, "notes": ["A carrier's mass is the harmonic mean over directions.", "The distance to the next band is the least at one k-point, among the states within 0.1 eV of the edge.", "The moments are held in their order, which a real crystal may have lost at 300 K. Another order, even of nearly the same energy, can halve or double a heavy mass.", "Values are capped at 50 mₑ. A heavier mass is only rough, and the interpolation's noise can make it far too light.", "These masses can depend strongly on the U, and with the same U two codes differed by a quarter in one of our tests. Real carriers in such a crystal may hop as small polarons, which are left out.", "The remaining notes are on the crystal's structure and ground state.", "In our tests on oxides of divalent Mn or Ni, the gap in r²SCAN with a U was mostly too narrow, by up to 1.8 eV.", "r²SCAN+U can choose the wrong magnetic order, or give one to a crystal that really has none."], "caution": "Some of these results are doubtful; see the notes after them.", "structure": {"cell": {"a": 8.512, "b": 5.188, "c": 16.191, "beta": 112.04}, "sites": [["Mg", "2a", 0, 0, 0], ["Mg", "4e", 0.3146, 0.0549, 0.2895], ["Mn", "2d", 0.5, 0, 0.5], ["Mn", "4e", 0.1968, 0.512, 0.3749], ["As", "4e", 0.0357, 0.0099, 0.6464], ["As", "4e", 0.4172, -0.0015, 0.1081], ["O", "4e", 0.0223, 0.6885, 0.6266], ["O", "4e", 0.0782, 0.1836, 0.5722], ["O", "4e", 0.1587, 0.5906, 0.8495], ["O", "4e", 0.182, 0.0968, 0.7476], ["O", "4e", 0.25, 0.5586, 0.5133], ["O", "4e", 0.3937, 0.5812, 0.7011], ["O", "4e", 0.4293, 0.2091, 0.9011], ["O", "4e", 0.4935, 0.7085, 0.8903]], "relaxed_in": "r²SCAN+U (U = 1.7 eV on Mn)", "starting_structure": "a calculated one from the Materials Project"}, "values": {"electron_mass_mₑ": 0.44, "electron_masses_by_direction_mₑ": {"at 28° from [101]": 0.43, "along b": 0.44, "at 8° from [10−1]": 0.46}, "electron_density_of_states_mass_mₑ": 0.43, "effective_density_of_conduction_states_at_300_K_per_cm3": 7.2e+18, "distance_to_the_next_conduction_band_of_its_spin_eV": 0.61, "hole_mass_mₑ": "over 50", "hole_masses_by_direction_mₑ": {"along b": 49, "at 10° from c": "over 50", "at 10° from the normal to the bc plane": "over 50"}, "hole_density_of_states_mass_mₑ": 19, "effective_density_of_valence_states_at_300_K_per_cm3": 2e+21, "distance_to_the_next_valence_band_of_its_spin_eV": 0.0}, "ground_state": {"method": "r²SCAN+U", "program": "dft", "energy_above_hull_meV_per_atom": 39, "magnetic_order": "antiferromagnetic"}, "notes_on_the_results": {"notes": ["Holes: 48.6 mₑ along b, 74 at 10° from c and 200 at 10° from the normal to the bc plane, with a harmonic mean of 77. Their density-of-states mass, with all bands and valleys, is 18.7 mₑ. At the edge's own wavevector, the next band of its spin lies 0.01 eV lower. Among the states within 0.1 eV of the edge, that vertical distance falls to zero.", "The magnetic cell is twice as large as the crystal's primitive cell. That folds the bands, so the next band can be the same one, brought from another wavevector.", "A check of the slopes at some points suggests that the interpolation makes the holes about 9% too heavy."], "on_the_method": {"known_error": "We have no test on magnets or on bands as narrow as its holes', whose masses depend strongly on the functional and the U, and whose real carriers often hop as small polarons."}}, "run_times": {"this_property": ["r²SCAN+U single point with band energies, 12 runs (104 atoms, 30 k-points, spin-polarised): from 3.2 min (bands at 1 k-point) to 30 min (bands at 108 k-points) on 16 vCPUs, summing to 3.1 h.", "BoltzTraP2, band interpolation and Boltzmann transport (104 atoms, 16 bands, 326 irreducible k-points): 7 s on 4 vCPUs (AMD EPYC).", "Together these used 49 vCPU-hours."]}}